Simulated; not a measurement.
{"formula": "RhNbO4", "space_group": "I4_1md", "property": "Pockels effect", "method": {"name": "r²SCAN perturbation theory for χ⁽²⁾, the Raman tensors, the Born charges and the vibrations at Γ, in a clamped cell at 0 K and at low optical frequency", "program": "The DFT code, with our own scripts for combining those by Veithen, Gonze and Ghosez's formula", "known_error": "In our tests on three crystals whose gaps in r²SCAN are under 1.5 eV, CdSe's r was 0.9 times the measured one, GaAs's 1.4 times, and CuCl's had the wrong sign."}, "notes": ["r is in Voigt's notation, with x, y and z along a, b and c. Symmetry gives the entries that aren't listed, and all change sign in the inverted crystal.", "Each largest value is over all polarisations of the light and directions of the field. The field's sense, which isn't given, is the one that makes r positive, and its parts' signs follow that.", "A field E changes the refractive index n by −n³rE/2.", "The remaining notes are on the crystal's structure and ground state.", "In our tests on compounds of Rh, Ir, Pd, Pt or Au with oxygen or a halogen, the gap in r²SCAN was typically 30 to 50% narrower than HSE06's, which may itself be too wide."], "caution": "The crystal's structure or ground state is in some doubt; see the notes after the results.", "values": {"largest_r_pm_per_V": 8.91, "largest_n3r_pm_per_V": 227, "largest_n3r_over_the_permittivity_along_the_field_pm_per_V": 4.88, "of_the_largest_r": {"light_polarised": "at θ = 45° from z, at any φ", "field": "at θ = 89° from z and at the light's φ", "electrons_part_pm_per_V": -2.2, "ions_part_pm_per_V": 11.1, "clamped_permittivity_along_the_field": 50.1, "vibrations_that_give_most": [{"frequency_cm-1": 116, "part_pm_per_V": 7.38, "kinetic_energy": "48% on Nb, 34% on Rh and 18% on O"}, {"frequency_cm-1": 185, "part_pm_per_V": 2.09, "kinetic_energy": "47% on Nb, 38% on O and 15% on Rh"}]}, "of_the_largest_n3r_over_the_permittivity": {"light_polarised": "at θ = 35° from z, at any φ", "field": "at θ = 42° from z and at the light's φ", "refractive_index": 2.952, "r_pm_per_V": 6.38, "electrons_part_pm_per_V": -2.43, "ions_part_pm_per_V": 8.81, "clamped_permittivity_along_the_field": 33.6, "vibrations_that_give_most": [{"frequency_cm-1": 116, "part_pm_per_V": 4.6, "kinetic_energy": "48% on Nb, 34% on Rh and 18% on O"}, {"frequency_cm-1": 185, "part_pm_per_V": 1.31, "kinetic_energy": "47% on Nb, 38% on O and 15% on Rh"}]}, "r_pm_per_V": {"r51": -8.9, "r33": -2.88, "r13": 2.49}, "electrons_parts_pm_per_V": {"r51": 2.17, "r33": 1.06, "r13": 2.23}, "ions_parts_pm_per_V": {"r51": -11.1, "r33": -3.94, "r13": 0.26}, "refractive_indices_for_light_polarised": {"across c": 2.923, "along c": 2.966}}, "structure": {"cell": {"a": 6.702, "c": 5.99}, "sites": [["Rh", "4a", 0, 0, 0], ["Nb", "4a", 0, 0, 0.4831], ["O", "8b", 0, 0.1955, 0.7423], ["O", "8b", 0, 0.2043, 0.2599]], "relaxed_in": "r²SCAN", "starting_structure": "a calculated one from the Materials Project"}, "ground_state": {"method": "r²SCAN", "program": "dft", "energy_above_hull_meV_per_atom": 12, "magnetic_order": "none"}, "notes_on_the_results": {"notes": ["The electrons' response keeps r²SCAN's own gap, which is about 1.4 eV on its k-mesh, though a mesh can miss the band edges. The cell is clamped, as above its acoustic resonances, so the part that a piezoelectric strain adds is left out.", "The product n³r is largest for about the same light and field as r.", "The remaining notes are on the crystal's structure and ground state.", "The crystal lies 12 meV per atom above another structure of this formula, one from our own calculations in space group P-42_1m."]}, "run_times": {"this_property": ["r²SCAN DFPT Raman tensors and χ⁽²⁾ with their ground state (12 atoms, 4×4×4 k-mesh, 5×5×5 k-mesh for the density and further k-points of its own for the field's response): 88 s on 16 vCPUs (Intel Xeon).", "r²SCAN DFPT Γ-point phonons, permittivity and Born charges with their ground state (12 atoms, 192 k-points, further k-points of its own for the field's response): 2.4 min on 4 vCPUs (Intel Xeon 6975P-C).", "Together these used 33 vCPU-minutes."]}}